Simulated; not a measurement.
{"formula": "Cs3NaNp2S6", "space_group": "C2/m", "property": "orbital make-up of the electronic states", "method": {"name": "r²SCAN+rVV10, with Löwdin's projections of the states", "program": "our DFT code", "known_error": "In our tests on 61 crystals, our DFT code and VASP agreed within 0.05 eV on a centre and 1 point on a share nine times in ten, but another choice of orbitals often changes a share by 10 to 60% of itself, and typically moves a centre by 0.1 eV, or by 0.3 for an early metal's d and 0.7 for a metal's p."}, "notes": ["Our DFT code projects the states on free atoms' orbitals, made orthogonal by Löwdin's method, and our own script averages over energy, so counts and shares are approximate.", "A shell's centre is the mean energy of the middle 80% of its filled states, over all its element's atoms, and its marks are the means around their 10% and 90% points. Its count includes its share of the bonds, so a formally empty shell has one too.", "Energies are from the valence-band top, and states are counted down to −12 eV, or −17 for Cs 5p, Np 6d and S 3p. A shell may have gaps between its marks, so its centre is a mean and needn't be a level. Weight in a distant band can pull a mark far out, and the centre too.", "In reality the 5f states of Np are much changed by spin–orbit coupling and by correlation, which are left out, so their figures are only a rough guide.", "The shares of the highest filled and the lowest empty state are means over any states that are degenerate with them. Those within 0.3 eV can differ, since a flatter band nearby can outweigh that state.", "The rest of the states lies in shells that aren't named, such as most elements' outer s, or in no orbital, as between the atoms. Most metals' empty p shells aren't projected on, so their neighbours' counts and shares take in part of that weight.", "The empty d shell of Cs isn't projected on, so the other atoms' shares take in part of that weight.", "The d shell of Np is wide enough to take in part of the neighbours' states, so its weight in the filled states can be too high.", "These states are calculated without spin–orbit coupling, which would split Cs 5p.", "The remaining notes are on the crystal's structure and ground state.", "A partly filled 5f shell has several states in r²SCAN, and a calculation can end in one that is up to 0.1 eV per atom above the lowest, with another gap and another ranking of the magnetic orders.", "The ground state's moments on neptunium are the spins alone, without the orbital moments that spin–orbit coupling brings. The real moments on neptunium, and their order, may be quite different, or they may vanish.", "r²SCAN puts the filled 5f levels of neptunium too high and the empty ones too low, so the real gap may be much wider than r²SCAN's.", "With spin–orbit coupling a gap in r²SCAN+rVV10 is usually too narrow, so it needn't be nearer the real one than the gap without.", "r²SCAN+rVV10 can choose the wrong magnetic order, or give one to a crystal that really has none."], "values": {"filled_shells": {"Cs 5p": {"electrons_per_atom": 5.9, "centre_eV": -8.43, "lower_mark_eV": -9.0, "upper_mark_eV": -8.1}, "Np 6d": {"electrons_per_atom": 2.3, "centre_eV": null, "lower_mark_eV": null, "upper_mark_eV": -1.6}, "Np 5f": {"electrons_per_atom": 3.9, "centre_eV": -0.69, "lower_mark_eV": -1.7, "upper_mark_eV": -0.1}, "S 3p": {"electrons_per_atom": 4.8, "centre_eV": -1.77, "lower_mark_eV": -2.9, "upper_mark_eV": -0.9}}, "shares_within_0.3_eV_of_the_valence_band_top_percent": {"Np 5f": 69, "S 3p": 28, "Np 6d": 1, "the rest": 2}, "shares_within_0.3_eV_of_the_conduction_band_bottom_percent": {"Np 5f": 86, "S 3p": 7, "Np 6d": 4, "the rest": 4}, "shares_of_the_highest_filled_state_percent": {"Np 5f": 64, "S 3p": 33, "Np 6d": 1, "the rest": 2}, "shares_of_the_lowest_empty_state_percent": {"Np 5f": 90, "S 3p": 5, "Np 6d": 2, "the rest": 3}}, "structure": {"cell": {"a": 7.141, "b": 12.386, "c": 8.32, "beta": 106.41}, "sites": [["Cs", "2a", 0, 0, 0], ["Cs", "4g", 0, 0.3445, 0], ["Na", "2d", 0, 0.5, 0.5], ["Np", "4h", 0, 0.1674, 0.5], ["S", "4i", 0.2015, 0, 0.6792], ["S", "8j", 0.2426, 0.3191, 0.6863]], "relaxed_in": "r²SCAN+rVV10", "starting_structure": "a calculated one from the Alexandria database"}, "ground_state": {"method": "r²SCAN+rVV10", "program": "our DFT code", "energy_above_hull_meV_per_atom": 0, "magnetic_order": "antiferromagnetic"}, "notes_on_the_results": {"notes": ["Part of Np 6d lies far down, among the s bands, which pull its lower mark down to −11.7 eV, and can pull its centre too, which comes out at −3.85 eV, so neither is given as a value.", "The highest energy at which Cs 5p holds most of the states is −7.99 eV, and the next band begins 4.65 eV above that."]}, "run_times": {"this_property": ["Our DFT code, r²SCAN+rVV10 single point with density of states (24 atoms, 48 k-points, 280-point k-mesh for the density of states, spin-polarised): 4.5 min on 16 vCPUs (Intel Xeon)."]}}